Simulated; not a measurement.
{"material": "amorphous W₇₄P₁₈Pt₈", "nominal_atomic_percent": {"P": 18.0, "Pt": 8.0, "W": 74.0}, "how_its_cells_were_made": "The learned potential PET-MAD-S 1.6 cooled 6 melts of about 100 atoms (starting temperature 2900 to 3600 K) at 32 to 40 K/ps, with its pressure corrected to DFT's, to 45% of their starting temperature, and then to 300 K in a few ps. VASP, in r²SCAN at one k-point, without spin, then relaxed each glass's atoms and volume at 0 K. So fast a quench leaves more disorder than a real glass has, and the composition may really crystallise or unmix.", "cell": "Number 2 of 6. One cell's values scatter about the glass's.", "atoms_in_the_cell": {"P": 18, "Pt": 8, "W": 74}, "structure": {"method": "A learned potential's quench, relaxed in r²SCAN by VASP.", "cubic_cell_side_angstrom": 11.59, "positions_angstrom": {"P": [[5.26, 11.27, 10.47], [11.55, 1.21, 11.47], [2.27, 8.59, 5.07], [2.15, 3.34, 8.91], [9.41, 6.41, 7.6], [6.05, 1.45, 6.66], [5.07, 5.26, 8.6], [8.04, 10.82, 8.09], [8.34, 4.88, 10.61], [11.26, 11.48, 5.1], [2.02, 10.41, 8.29], [10.86, 7.66, 1.83], [10.83, 8.74, 10.61], [7.89, 1.72, 2.84], [11.37, 3.29, 4.17], [0.61, 5.02, 6.65], [8.99, 3.73, 6.04], [5.86, 6.69, 4.66]], "Pt": [[5.66, 2.17, 2.69], [9.24, 1.39, 7.74], [11.16, 0.21, 2.76], [6.14, 9.89, 2.58], [4.23, 2.29, 11.23], [2.15, 1.87, 6.94], [10.32, 9.4, 8.43], [0.36, 7.22, 7.72]], "W": [[8.6, 2.37, 10.28], [9.89, 8.02, 5.95], [7.81, 5.84, 5.91], [1.93, 7.57, 2.79], [6.63, 0.98, 9.04], [11.24, 2.81, 6.52], [2.81, 10.98, 5.9], [3.22, 9.91, 10.42], [10.61, 9.23, 3.66], [4.68, 0.2, 1.05], [9.3, 3.84, 2.84], [6.63, 6.39, 0.16], [4.15, 0.1, 8.15], [6.95, 3.15, 4.92], [0.59, 6.83, 5.06], [1.05, 9.1, 0.77], [4.96, 4.63, 6.25], [1.5, 7.6, 10.06], [8.23, 8.38, 1.86], [4.94, 4.51, 1.08], [2.78, 5.65, 7.64], [0.03, 0.16, 7.7], [3.58, 9.56, 1.8], [2.29, 1.05, 9.76], [6.7, 0.23, 4.52], [3.31, 5.06, 10.44], [4.39, 7.44, 9.51], [7.52, 3.54, 1.01], [3.04, 8.38, 7.44], [9.5, 6.66, 3.74], [5.98, 10.41, 6.57], [7.47, 10.94, 0.19], [7.2, 5.54, 2.95], [9.6, 4.14, 8.44], [6.1, 3.81, 10.24], [9.48, 1.63, 4.78], [2.59, 5.1, 2.1], [9.07, 10.64, 5.87], [8.34, 8.53, 10.69], [8.58, 10.92, 2.94], [7.47, 8.65, 4.67], [4.4, 2.79, 8.3], [1.64, 10.27, 3.47], [7.88, 8.41, 7.63], [5.46, 7.35, 6.95], [5.7, 8.86, 0.12], [2.1, 4.12, 4.92], [1.55, 1.43, 4.25], [7.25, 6.2, 8.93], [0.55, 4.96, 9.4], [0.29, 2.61, 1.93], [2.04, 0.28, 1.06], [10.13, 6.57, 9.86], [9.35, 11.42, 10.06], [4.05, 0.01, 3.64], [11.45, 2.23, 9.28], [0.53, 10.8, 10.24], [4.77, 4.47, 3.67], [4.97, 7.21, 2.45], [1.7, 3.2, 11.45], [0.03, 5.35, 2.89], [4.2, 2.14, 5.23], [4.63, 9.09, 4.67], [10.48, 3.94, 11.5], [9.28, 6.05, 0.95], [10.09, 10.13, 0.87], [7.15, 3.4, 7.77], [3.07, 2.47, 2.4], [6.0, 9.43, 9.1], [9.38, 1.35, 1.02], [0.47, 9.54, 6.27], [0.68, 6.12, 0.39], [3.35, 7.26, 0.37], [3.42, 6.49, 4.9]]}}, "density": {"method": "The volume that VASP's r²SCAN gave after the learned potential's quench.", "known_error": "Against 31 measured amorphous metals it was 3% high on average, and its root-mean-square error in a change was 9%.", "g_per_cm3": 16.8}, "resistivity": {"method": "Calculated by the Kubo–Greenwood formula, in r²SCAN without spin, by our plane-wave PAW DFT code, at 500 eV on a shifted 3×3×3 mesh. The formula's delta function is broadened to a half-width of 0.1 eV at 1/e of its height. The conductivity is averaged over the axes. The structure is VASP's relaxed one, with no thermal motion, so the temperature enters only by the Fermi function. Spin–orbit coupling, localisation beyond the cell, and a real sample's impurities, voids and surfaces are left out.", "known_error": "It narrowly missed our bar on 93 measured amorphous metals with under 40% of Mn, Fe and Co. It was about 10% low on average, and the root-mean-square error of the logarithm was 26% (32% among films), against 53% for one constant. By a split made afterwards, the 71 that are based on transition metals give 21% against 28%, with 83% of clearly different pairs in the right order, where our bar is 85%. All ten that measure over 300 µΩ cm came out at 0.4 to 0.7 of that. Only one of the 93 held nitrogen, and none was a boride or phosphide of an early transition metal.", "at_300_k_microohm_cm": 171.0, "at_other_broadenings_microohm_cm": {"0.05 eV": 179.0, "0.2 eV": 171.0, "0.4 eV": 161.0}, "notes_on_the_results": {"cautions": ["Among the checked alloys that were calculated at 100 to 200 µΩ cm, one constant did as well as this method (22%), so a small difference from another such alloy may not be real."]}}, "density_of_states": {"method": "Our sums over the same levels, in r²SCAN without spin, by our plane-wave PAW DFT code, each broadened by exp(−x²/s²) with s = 0.15 eV, and counting both spins.", "known_error": "It wasn't checked against measurements. A measured Sommerfeld coefficient is larger than the bare one, by the electrons' coupling to vibrations and spins.", "at_the_fermi_level_per_ev_and_atom": 0.56}, "run_times": ["r²SCAN ground state and Kubo–Greenwood sums in our DFT code (100 atoms): 274 s on 16 vCPUs (AMD EPYC)."]}